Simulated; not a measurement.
{"formula": "Mn", "space_group": "I-43m", "property": "magnetic ground state among collinear orders", "method": {"name": "r²SCAN", "program": "dft", "known_error": "On metals of V to Ni other than oxides and halides in our tests, it told rightly whether a magnet has a net moment or is an antiferromagnet in 82 of 96, made strong magnets' net moments 14% too large on average, and gave moments to 13 of 22 that have no magnetic order."}, "notes": ["The moments are spins alone, and a site's is that within a sphere whose radius is about 0.4 of its atom's shortest bond.", "A label such as Mn1 counts that element's sites, in the structure's order.", "The polarisation is averaged over about 0.1 eV.", "Moments that are too large can reverse the polarisation's sign, as they do in iron.", "A real form can lie above another if it is made at high pressure or temperature. DFT can also misrank two forms, as r²SCAN puts rutile above anatase, and hcp Co above bcc.", "In our tests r²SCAN made most magnetic metals' net moments too large, a few by over half. A weak moment can be several times too large, and even a large one may not be real.", "r²SCAN's large moments on Mn made several metals' volumes over 5% too large in our tests."], "caution": "Some of these results are doubtful; see the notes after them.", "structure": {"cell": {"a": 9.396}, "sites": [["Mn", "2a", 0, 0, 0], ["Mn", "8c", 0.1697, 0.1697, 0.1697], ["Mn", "24g", 0.0966, 0.0966, 0.7103], ["Mn", "24g", 0.1417, 0.1417, 0.4574]], "relaxed_in": "r²SCAN", "starting_structure": "a measured one from the Crystallography Open Database"}, "values": {"magnetic_order": "ferrimagnetic", "kind_of_order_is_decided_in_this_method": true, "net_moment_μB_per_formula_unit": 0.37, "magnetisation_T": 0.3, "site_moments_μB": {"Mn1": -3.93, "Mn2": 3.86, "Mn3": -3.41, "Mn4": 3.39}, "spin_polarisation_at_fermi_level_percent": 13, "list_of_orders": [{"order": "the ground state's order (spins opposed in all of the Mn3–Mn4 pairs at 2.45 Å, all at 2.60 Å, none of the Mn2–Mn4 pairs at 2.70 Å and all of the Mn1–Mn2 pairs at 2.84 Å)", "energy_meV_per_magnetic_atom": -0.3}, {"order": "spins opposed in all of the Mn3–Mn4 pairs at 2.45 Å, all at 2.60 Å, none of the Mn2–Mn4 pairs at 2.70 Å and none of the Mn1–Mn2 pairs at 2.84 Å", "energy_meV_per_magnetic_atom": 0}, {"order": "spins opposed in all of the Mn3–Mn4 pairs at 2.45 Å, all at 2.60 Å, all of the Mn2–Mn4 pairs at 2.70 Å and none of the Mn1–Mn2 pairs at 2.84 Å", "energy_meV_per_magnetic_atom": 5.2}]}, "measured": ["The measured magnetic order is antiferromagnetic, non-collinear, at low temperature (quoted by Di Marco et al., arXiv:0809.4921, 2008).", "A real order can be non-collinear, or repeat over a longer distance than any of the few arrangements that are calculated."], "ground_state": {"method": "r²SCAN", "program": "dft", "energy_above_hull_meV_per_atom": 119}, "notes_on_the_results": {"notes": ["By their coarse meshes of k-points, the list's energies can be several meV off.", "Its volume ends 17% larger than in the measured structure from which it began, which is beyond the usual error.", "Another structure of this formula, in space group Im-3m, lies 119 meV per atom below the crystal.", "Spins are opposed in all of the Mn3–Mn4 pairs at 2.45 Å and in none of the Mn3–Mn3 pairs at 2.57 Å.", "This is the lowest state found from 11 collinear starts. The list's distances and energies, per Mn, are from rougher runs with fewer k-points, on the structure relaxed from parallel spins. With the two compared states relaxed and with the full k-points, this state lies 2.2 meV per Mn below the state that parallel spins led to. Some spins of a parallel start turned over by themselves, so there is no relaxed parallel state to compare with. The list leaves out further states, from +26 up."]}}